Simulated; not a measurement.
{"formula": "RbOsOCl4", "space_group": "C2/m", "property": "electric field gradients and quadrupole couplings", "method": {"name": "r²SCAN+rVV10", "program": "dft", "known_error": "These runs use the DFT code's usual PAW data, as the ground state did."}, "notes": ["The gradients are for atoms at rest. Vzz is the tensor's principal value of largest size. A coupling is the size of eQVzz/h, for the isotope's tabulated quadrupole moment Q (Stone, IAEA, INDC(NDS)-0833, 2021). A site's number counts its element's sites in the structure's order.", "Spin–orbit coupling is left out, which can move the gradients at and beside Os. In our tests it moved some heavy elements' by next to nothing, and Bi's in Bi₂Se₃ by over half.", "We haven't compared a gradient at Os with measurement, so the known error doesn't cover it.", "The gradients are those of the magnetic state, whose order, uneven filling of the orbitals or slight distortion can give a site a gradient or an asymmetry that the structure's symmetry forbids. Where it makes a site's atoms differ, the largest is given. An NQR line leaves out the hyperfine field of that order, which would split it.", "The gradient at Os depends on how its open d shell is filled, which spin–orbit coupling, left out here, can change. In our tests on four salts of Fe with nearly degenerate d orbitals, the splittings were mostly 1.6 to 3 times too large.", "The remaining notes are on the crystal's structure and ground state.", "Without a U, the gap in r²SCAN+rVV10 of a compound with moments on an open d shell can be several times too narrow.", "The magnetic orders were compared without spin–orbit coupling, which is strong on Os, and can change which is lowest.", "r²SCAN+rVV10 can choose the wrong magnetic order, or give one to a crystal that really has none."], "caution": "Some of these results are doubtful; see the notes after them.", "structure": {"cell": {"a": 12.07, "b": 3.743, "c": 7.545, "beta": 109.63}, "sites": [["Rb", "2a", 0, 0, 0], ["Os", "2d", 0, 0.5, 0.5], ["O", "2c", 0, 0, 0.5], ["Cl", "4i", 0.3498, 0, 0.205], ["Cl", "4i", 0.3595, 0, 0.6486]], "relaxed_in": "r²SCAN+rVV10", "starting_structure": "a calculated one from the Open Quantum Materials Database"}, "values": {"sites": {"Rb": {"Vzz_1e21_V_per_m2": 3.57, "asymmetry": 0.88, "isotope": "87Rb", "quadrupole_coupling_size_MHz": 11.5, "highest_NQR_line_MHz": 6.47}, "Os": {"Vzz_1e21_V_per_m2": -37.8, "asymmetry": 0.22, "Vzz_axis": "along b (towards a neighbouring O)", "isotope": "189Os", "quadrupole_coupling_size_MHz": 786, "highest_NQR_line_MHz": 396}, "O": {"Vzz_1e21_V_per_m2": 5.42, "asymmetry": 0.14, "isotope": "17O", "quadrupole_coupling_size_MHz": 3.36, "highest_NQR_line_MHz": 1.0}, "Cl1": {"Vzz_1e21_V_per_m2": 20.6, "asymmetry": 0.3, "isotope": "35Cl", "quadrupole_coupling_size_MHz": 40.7, "highest_NQR_line_MHz": 20.7}, "Cl2": {"Vzz_1e21_V_per_m2": 19.7, "asymmetry": 0.39, "isotope": "35Cl", "quadrupole_coupling_size_MHz": 38.9, "highest_NQR_line_MHz": 19.9}}}, "ground_state": {"method": "r²SCAN+rVV10", "program": "dft", "energy_above_hull_meV_per_atom": 19, "magnetic_order": "antiferromagnetic"}, "notes_on_the_results": {"notes": ["By Löwdin's projections in the DFT code, Os's d orbitals hold 6.02 electrons, and dxy + dx²−y² − (dxz + dyz)/2 − dz² is +0.12, with z along the axis of Vzz. These counts move charge from anions to cations, so they compare only between sites with like neighbours, and to about 0.03 electron. A positive imbalance makes Vzz more positive, but uneven p orbitals, which aren't counted, often outweigh it.", "Where the asymmetry is near 1, Vzz's sign and axis say little.", "The remaining notes are on the crystal's structure and ground state.", "The crystal's strongest bonds, judged by their lengths, formed layers before its relaxation, and now form a three-dimensional network."]}, "run_times": {"this_property": ["r²SCAN+rVV10 single point with electric field gradients (14 atoms, 192 k-points, spin-polarised): 52 s on 16 vCPUs (Intel Xeon).", "r²SCAN+rVV10 single point (14 atoms, 192 k-points, spin-polarised): 2.0 min on 16 vCPUs (Intel Xeon).", "Together these used 46 vCPU-minutes."]}}